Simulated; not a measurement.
{"formula": "Sc3Zr3MnAs2", "space_group": "P-62m", "property": "Bader charges", "method": {"name": "r²SCAN, with Bader's analysis of the density", "program": "our DFT code", "known_error": "In our tests on over 100 crystals, our DFT code's and VASP's mean charges of an element differed by 0.01 e in the median, and by about 0.3 e at most, in perchlorates, where our DFT code's match a calculation with all the electrons."}, "notes": ["A Bader charge is not an oxidation state: in a salt it's usually smaller, and in an alloy it also counts how the atoms share the space.", "Our own script averages the atoms' charges, and gives any maximum of the density on a bond between two like atoms of a non-metal or metalloid to those atoms.", "Electrons between the atoms, as in an electride, count as an atom's unless the density has a maximum there.", "The remaining notes are on the crystal's structure and ground state.", "r²SCAN can give a metal moments that are too large, or that the real one lacks, and can choose the wrong order."], "caution": "The crystal's structure or ground state is in some doubt; see the notes after the results.", "values": {"mean_charges_e": {"Sc": 1.4, "Zr": 0.72, "Mn": -2.37, "As": -2.0}, "mean_basin_volumes_Å3": {"Sc": 12.9, "Zr": 19.5, "Mn": 26.4, "As": 29.9}}, "structure": {"cell": {"a": 7.382, "c": 3.889}, "sites": [["Sc", "3f", 0.4102, 0, 0], ["Zr", "3g", 0.7561, 0, 0.5], ["Mn", "1a", 0, 0, 0], ["As", "2d", "1/3", "2/3", 0.5]], "relaxed_in": "r²SCAN", "starting_structure": "a calculated one from the Open Quantum Materials Database"}, "ground_state": {"method": "r²SCAN", "program": "our DFT code", "energy_above_hull_meV_per_atom": 76, "magnetic_order": "antiferromagnetic"}, "notes_on_the_results": {"notes": ["The remaining notes are on the crystal's structure and ground state.", "In its magnetic order, a distortion shifts atoms by up to 0.01 Å, which is averaged out in the structure that is given."]}, "run_times": {"this_property": ["Our DFT code, r²SCAN single point with Bader charges (18 atoms, 312 k-points, spin-polarised): 2.8 min on 16 vCPUs (AMD EPYC)."]}}